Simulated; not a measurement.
{"fragment": "Me-amd", "formula": "C4H9N2", "covered_by": "Ni*, 18 in the cell, or 15.6 a nm²", "abbreviations": {"Me-amd": "N,N'-dimethylacetamidinate, C4H9N2"}, "face": "NiSi₂(111)", "about": "Part of a network of reactions for the thermal atomic layer deposition of NiSi2 on itself. The slab was cut from the crystal at rev-vdW-DF2's lattice (a = 5.437 Å), and is 10.9 Å thick, with its lowest 50% of atoms held and Si outermost. In rev-vdW-DF2 it had the lowest surface energy of 18 endings of 9 low-index faces that aren't polar, each in its smallest cell, at chemical potentials midway between those of the film's equilibria with its two neighbouring solids. In rev-vdW-DF2's tests of this slab with Cl, CO and an adatom, a finer k-mesh than the energies' moved an energy of adsorption by up to 0.02 eV (2.5%), a wider cell (where the site was the same) by 0.009 eV (1.1%), and more held layers by 0.01 eV (1.2%), where the percentages are of those energies' mean size.", "method": "Plane-wave PAW DFT in our DFT code. rev-vdW-DF2 made the structures and vibrations, from starts that learned potentials proposed, and r²SCAN+rVV10, optB88-vdW and RPBE are single points on those structures. optB88-vdW is close kin to rev-vdW-DF2, so their agreement shows little. RPBE has no dispersion, so it binds large fragments too weakly, to the slab and to each other. A star marks what is adsorbed. Energies are electronic, with no zero-point energy unless they say so. PET-MAD ran with D3 dispersion. The slab is Ni36Si72, with its lowest 54 atoms held, in a cell of 1.15 nm² by 30 Å, with a dipole correction. Its k-mesh is 2×2 shifted for structures and 3×3 shifted for energies, which are extrapolated from a Gaussian smearing of 0.2 eV. Each energy had a search for lower electronic states. rev-vdW-DF2's also tested for a magnet, and the other methods have spin only where it found one. But r²SCAN+rVV10, which favours magnets, was tried with spin on this layer in any case. In a bond or a structure the slab's atoms are marked (s) and the layer's (l), and z is from the slab's highest atom under the layer alone. Atoms count as bonded within 1.22 times the sum of their covalent radii plus 0.1 Å, and hollows of different stacking aren't told apart. Wavenumbers are with the slab held still, so by the reduced mass the stretch of a bond to one of its atoms is too low, by up to about half where that atom is much the lighter. The layer is held still too, so the stretch of a heavy atom's bond to one of its light atoms can be several times too low. The layer serves as the surface. Its atoms stay near their places in the lowest arrangement found in which all touch the slab, and none of the slab's moves by over about 1.8 Å. Each energy is taken against that layer alone. Whatever the equation names is added to the whole layer. Whether such a layer would form, or last at a process's temperature, isn't tested here.", "the_layer_alone_in_rev-vdW-DF2": {"copies_by_their_bonds": {"Ni to 3 Ni and 4 Si": 9, "Ni to 1 Ni and 3 Si": 9}, "contacts_of_bonding_length_between_copies": {"Ni–Ni": 27}, "it_rebuilds_the_face": "It moves atoms of the slab by up to about 1.4 Å."}, "known_errors": ["Against 9 binding energies of H, O and small molecules on Ru, Rh and Ir, derived from measurements, the mean absolute error was 0.33 eV (29% of the mean size) in rev-vdW-DF2, 0.49 (43%) in r²SCAN+rVV10, 0.33 (29%) in optB88-vdW and 0.29 (25%) in RPBE. In rev-vdW-DF2, all of them were too strong. RPBE's error is mostly that of NH₃ and two alkanes, which it binds too weakly or not at all. In rev-vdW-DF2, 7 differences between them of over 0.2 eV (0.61 on average) were 25% off, and 100% had the right sign. So rev-vdW-DF2 missed our pass mark (0.2 eV and 25%, with differences under 50% off and 85% right in sign). Trends between faces are barely tested. No measured case had a halogen, a precursor or a large ligand, or was on Mo or a compound.", "That check is of clean faces. Among spectators only two values were checked, water's binding among O on Ru and CO's barrier to burning among O on Rh (with 0.44 of a layer, against the measured 0.5), and the mean absolute error was 0.18 eV (20% of the mean size) in rev-vdW-DF2, 0.33 (37%) in r²SCAN+rVV10, 0.18 (21%) in optB88-vdW and 0.27 (30%) in RPBE. These are too few for a pass.", "A lower arrangement may exist. A fragment that is no step's reactant has seldom had such a start.", "Of 161 random states and tops on covered faces, a search twice as long from another seed found one lower by over 0.1 eV for 29 (18%), by 1.12 eV at most, and only a higher one for 25. It found one for 1 of the 2 that had none.", "In 14 random cases with no spin in the narrower cells, VASP's r²SCAN+rVV10 gave the saddles' heights over their two ends within 0.008 eV of this program's on average (1.0% of their mean size), and 0.04 eV at worst."], "search": "The learned potential PET-MAD relaxed 112 starts, and then 96 changes to the lowest. Another learned potential relaxed the lowest again, with more starts. DFT relaxed 5 of the proposed structures.", "reaction": "4 CH4(g) + 2 NH3(g) → Me-amd* + 6.5 H2(g)", "its_energy_eV": {"covered": {"rev-vdW-DF2": 3.01, "r²SCAN+rVV10": 3.46, "optB88-vdW": 2.86, "RPBE": 4.86, "range": "2.00 eV, 56% of their mean size (0.60 eV without RPBE)", "signs": "agree"}, "clean": {"rev-vdW-DF2": 3.05, "r²SCAN+rVV10": 3.48, "optB88-vdW": 2.89, "RPBE": 4.9}}, "rise_from_the_clean_face_eV": {"rev-vdW-DF2": -0.03, "r²SCAN+rVV10": -0.02, "optB88-vdW": -0.03, "RPBE": -0.05, "range": "0.03 eV, of values near zero (0.01 eV without RPBE)", "signs": "too near zero to tell"}, "in_rev-vdW-DF2": {"bonded": "N to 1 Ni; N to 1 Si", "bonded_on_the_clean_face": "N to 1 Si (×2)", "bonds_to_the_slab_Å": {"N5–Ni(l)": [1.91], "N11–Si(s)": [1.85]}, "own_bonds_Å": {"C1–N5": 1.46, "N5–C6": 1.32, "C6–C7": 1.5, "C6–N11": 1.36, "N11–C12": 1.47}, "bader_charge_e": -0.64, "bader_charges_e": {"C1": 0.33, "N5": -1.1, "C6": 1.02, "C7": 0.02, "N11": -1.37, "C12": 0.32}, "work_function_eV": {"the_layer_alone": 4.96, "with_it": 3.82}, "structure_Å": "C1 0.00 0.00 3.32; H2 -0.54 -0.71 3.97; H3 -0.72 0.40 2.59; H4 0.36 0.84 3.94; N5 1.09 -0.64 2.59; C6 2.08 -1.21 3.26; C7 2.15 -1.23 4.76; H8 3.07 -0.74 5.11; H9 2.18 -2.26 5.13; H10 1.30 -0.72 5.22; N11 3.09 -1.80 2.56; C12 4.19 -2.43 3.29; H13 4.89 -2.85 2.56; H14 4.74 -1.71 3.91; H15 3.84 -3.26 3.93; Ni(l) 1.04 -0.63 0.69; Si(s) 3.04 -1.79 0.71"}, "run_times": ["a search for a fragment's layers with the learned potential PET-MAD (135 atoms): 3,081 s on 16 vCPUs (AMD EPYC).", "anneals by molecular dynamics, and relaxations with a learned potential, and not DFT (126 atoms): 50 s on one shared H100.", "relaxations with a learned potential, and not DFT, 2 runs (126 to 141 atoms): 1 to 37 s each on one shared H100.", "rev-vdW-DF2 relaxation of a slab in our DFT code, 8 runs (126 to 141 atoms): 161 to 1,275 s each on 16 vCPUs (AMD EPYC, Intel Xeon).", "rev-vdW-DF2 single point on a slab in our DFT code, with a search for lower electronic states, 5 runs (126 to 141 atoms): 41 to 1,225 s each on 16 vCPUs (AMD EPYC, Intel Xeon).", "a search for a fragment's poses with the learned potential PET-MAD (141 atoms): 1,282 s on 16 vCPUs (Intel Xeon).", "r²SCAN+rVV10 single point on a slab in our DFT code, with a search for lower electronic states, 2 runs (126 to 141 atoms): 222 to 452 s each on 16 vCPUs (AMD EPYC, Intel Xeon).", "optB88-vdW single point on a slab in our DFT code, with a search for lower electronic states, 2 runs (126 to 141 atoms): 65 to 110 s each on 16 vCPUs (AMD EPYC, Intel Xeon).", "RPBE single point on a slab in our DFT code, with a search for lower electronic states, 2 runs (126 to 141 atoms): 60 to 118 s each on 16 vCPUs (AMD EPYC, Intel Xeon).", "r²SCAN+rVV10 single point on a slab in our DFT code, with a search for lower electronic states, 2 runs (126 to 141 atoms): 729 to 1,073 s each on 32 vCPUs (Intel Xeon).", "rev-vdW-DF2 force constants of an adsorbate by finite differences in our DFT code, 3 runs (141 atoms): 690 to 1,990 s each on 16 vCPUs (AMD EPYC, Intel Xeon)."]}